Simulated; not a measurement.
{"defect": "a vacancy of O", "place": "2.0 Å from the electrode's outer plane at interface 1", "stack": "amorphous ZrO₂ between TiN(001) electrodes", "series": ["A vacancy of O, in a stack of amorphous ZrO₂ between TiN(001) electrodes, by its depth", "A vacancy of O at the interface, for amorphous ZrO₂ between electrodes, by the electrode"], "model": "The clean cell has 286 atoms and an area of 116 Å², with sides of 10.8 and 10.8 Å. It repeats the electrode and the oxide with no vacuum, so it's a shorted capacitor with two interfaces, whose outer planes of metal are 19.0 Å apart. The electrode is 5 atomic planes of rock-salt TiN(001). It has r²SCAN's lattice. The oxide has its exact formula, with no further oxygen for the electrode. So thin a glass lies partly in layers along the electrodes. The learned potential PET-MAD melted the oxide and cooled it over 19 ps to its bulk's density, with springs that kept the electrode whole and the layers from mixing. r²SCAN took the lowest of 2 such stacks, moved oxygen between its faces and its middle to let out a frozen charge, tried 28 local disturbances on it (none of the last round lowered it by over 0.06 eV), and relaxed its atoms and period. It is one model, and a real interface has many structures. A barrier comes from a straight line through the oxide's inner potentials, extended towards the metal, though in a glass they can bend. ", "method": "Plane-wave PAW DFT in our DFT code, with waves that fade out about a cutoff of 510 eV and end at 561, a shifted 2×2×1 k-mesh and 0.2 eV of Gaussian smearing, extrapolated to none. The meta-GGA r²SCAN relaxed all the atoms. The screened hybrid HSE06, the meta-GGA LAK and the GGA PBEsol are single points on its structures. Each functional's last run had a search for lower electronic states, and a free spin unless a note says otherwise. A hybrid gives the oxide the widest gap of these, and is the least suited to the metal. The learned potential PET-MAD relaxed 11 starts at this site. r²SCAN relaxed 3 of the resulting forms. Before r²SCAN's lowest form was chosen, another learned potential relaxed 64 distortions of the best so far, which gave no new form to try. The lattice is the clean stack's. Every formation energy includes r²SCAN's step to a 4×4×1 mesh, which is −0.00 eV. The oxide's band edges are its bulk's in the same functional, lined up by the potential at its inner atoms. A glass's lie in the tails of its bands. The cell is neutral, so any charge on the defect comes from the electrodes, whose Fermi level sets it. Every value is for this cell's 8.6 × 10¹³ defects per cm², with no correction to a lone defect. Inside the oxide that density favours smaller charges, lowers a positive defect's levels and raises a negative one's. No value has vibrations or temperature.", "known_errors": "Against 10 measured barriers for electrons, in stacks with stoichiometric interfaces, HSE06 was 1.34 eV off on average (42% of their size), mostly too low. That failed our check, as it did no better between like cases than predicting no change. Against 8 measured barriers for electrons, in stacks with oxidised interfaces, HSE06 was 0.80 eV off on average (25% of their size), mostly too low. That failed our check, as it did no better between like cases than predicting no change. A defect's shift of the barrier had the measured sign in 9 of 9 cases in HSE06, as a median over sites, though 7 of those medians were under 0.1 eV. No formation energy or size of a shift was checked. Where this model's barriers differ from a real gate's, a defect inside the oxide can take another charge there, and its energy differs by about its charge times that. In r²SCAN, doubling the cell's area (at one k-point) lowered the formation energies of charged defects inside the oxide by 0.07 to 0.21 eV in HfO₂ (four cases, averaging 3.5% of their mean size) and by 0.4 to 0.5 eV in SiO₂ (three, 23%). It moved two in amorphous Al₂O₃ by −0.1 and +0.7 eV, the second of which had rebuilt the small cell's glass, and two at an interface by up to 0.06 eV. A harder search, from other random starts, agreed within 0.02 eV in 22 of 23 sampled cases, and lowered one O vacancy in a glass by 1.4 eV (23%). Both used only PET-MAD. Further starts from another learned potential lowered 5 of 50 cases by over 0.1 eV, by a median of 0.4 eV (19%) and up to 4.8, and the method says whether this case had those. No search annealed, so a lower form can still be missed, above all in a glass.", "notes": ["In HSE06, LAK, r²SCAN and PBEsol the oxide's inner atoms hold a little charge at the Fermi level, in the tails of the electrode's states or in states of their own.", "In HSE06 the spins of far atoms differ from the clean stack's, which adds noise to that energy."], "conventions": "A formation energy exchanges atoms with O₂ molecules. Edges and peaks count from the Fermi level, and the near atoms' places from the defect, with z rising through the oxide from interface 1 to 2. The barrier runs from the Fermi level to the oxide's conduction edge. The bands' shift fades towards a far electrode because the two are shorted. The barrier's shift follows that of the bands back to the nearer interface, and a positive one raises the electrode's effective work function. A peak is one in the density of Kohn–Sham states on the oxide's atoms near the defect, between −5 and +2.8 eV, and isn't a charge transition level. An orbital of both spins that lay wholly on those atoms would count as two states. The energy of moving this site's O atom elsewhere is the vacancy's formation energy plus that of the O in its new place, in a separate cell with r²SCAN's structure, so the two don't interact. A negative scavenging energy means that the electrode's interior would take it.", "the_site_in_the_clean_stack_in_r²SCAN": [{"atom": "O247", "bonds_angstrom": ["Ti 2.03", "Zr 2.21", "Zr 2.23", "Zr 2.30"], "bader_charge": -1.36}], "formation_energy_eV": {"HSE06": 5.36, "LAK": 5.57, "r²SCAN": 5.62, "PBEsol": 5.29}, "scavenging_energies_eV": {"between the electrode's inner atoms": {"HSE06": 6.93, "LAK": 7.53, "r²SCAN": 7.24, "PBEsol": 6.84}, "in a vacancy of N that the electrode already has": {"HSE06": 1.34, "LAK": 1.08, "r²SCAN": 1.0, "PBEsol": 0.98}}, "shift_of_that_barrier_eV": {"HSE06": -0.12, "LAK": -0.07, "r²SCAN": -0.09, "PBEsol": -0.09}, "agreement_of_the_functionals": {"formation_energy": "the same sign in all, with a spread of 0.33 eV, or 6% of its mean size", "shift_of_the_barrier": "the same sign in all, with a spread of 0.05 eV, or 54% of its mean size"}, "relaxed_structure": {"r²SCAN": {"bonds_angstrom": {"Ti117": {"N113": 2.07, "N83": 2.07, "N107": 2.1, "N112": 2.16, "N106": 2.17}, "Zr285": {"O142": 2.01, "O208": 2.03, "O246": 2.15, "O269": 2.21, "N107": 2.39}, "Zr160": {"O233": 2.03, "O214": 2.08, "O268": 2.12, "O188": 2.18, "N112": 2.29, "O178": 2.34}, "Zr203": {"O162": 2.03, "O269": 2.13, "O132": 2.13, "O214": 2.25, "N106": 2.42}}, "distances_across_the_vacancy_angstrom": {"Zr285–Zr203": {"now": 3.12, "clean": 3.08}, "Ti117–Zr160": {"now": 3.41, "clean": 3.29}, "Ti117–Zr285": {"now": 3.32, "clean": 3.29}, "Ti117–Zr203": {"now": 3.44, "clean": 3.44}, "Zr160–Zr203": {"now": 3.6, "clean": 3.45}, "Zr285–Zr160": {"now": 4.54, "clean": 4.32}}, "largest_move_of_a_host_atom_angstrom": {"within 5 Å": 0.18, "beyond": 0.1}, "near_atoms_angstrom": {"Ti117": [-0.13, -0.02, -2.03], "Zr285": [-0.74, 2.1, 0.44], "Zr203": [2.13, 0.89, 0.4], "O269": [0.67, 1.24, 1.9], "Zr160": [0.43, -2.28, 0.45], "O233": [-0.07, -1.39, 2.21], "O214": [2.26, -1.34, 0.13], "N112": [0.32, -2.13, -1.83], "N106": [2.0, 0.41, -1.97], "N107": [-0.52, 2.04, -1.94], "N113": [-2.15, -0.48, -2.03], "O208": [-2.63, 1.55, -0.07], "Zr200": [-0.8, 0.28, 3.2], "O188": [-1.66, -2.86, 0.22], "O246": [-1.73, 1.85, 2.33], "Ti116": [2.33, -1.71, -2.06], "Ti109": [1.56, 2.51, -2.05], "O162": [3.0, 2.13, 1.75], "N83": [-0.07, -0.05, -4.1], "O142": [-0.98, 4.04, -0.02], "O132": [4.2, 0.64, -0.02], "O178": [1.83, -3.29, 2.04], "O268": [0.56, -4.37, 0.13]}}}, "electrons": {"HSE06": {"oxide_edges_nearest_the_defect_in_the_clean_stack_eV": {"valence": -4.07}, "those_edges_as_the_layer_of_defects_shifts_them_eV": {"valence": -4.19, "conduction": 0.87}, "peaks_that_it_adds_in_that_gap": [{"eV": -0.7, "state": "filled", "states_on_the_near_atoms": 0.6, "mostly_on": ["Zr285", "Zr203", "Zr160"]}], "bader_electrons_gained_by_the_electrode": 0.94, "bader_charges": {"Ti117": 1.54, "Zr285": 2.18, "Zr160": 2.48, "Zr203": 1.82}, "their_changes_from_the_clean_stack": {"Ti117": -0.43, "Zr285": -0.31, "Zr160": -0.2, "Zr203": -0.14}, "spin_on_the_near_atoms_muB": 0.0, "shift_of_the_oxide's_bands_eV_by_distance_from_that_interface": {"5 Å": -0.12, "7 Å": -0.15, "10 Å": -0.17, "12 Å": -0.19, "15 Å": -0.18}}, "LAK": {"oxide_edges_nearest_the_defect_in_the_clean_stack_eV": {"valence": -3.36}, "those_edges_as_the_layer_of_defects_shifts_them_eV": {"valence": -3.42, "conduction": 0.67}, "peaks_that_it_adds_in_that_gap": [{"eV": -0.62, "state": "filled", "states_on_the_near_atoms": 0.7, "mostly_on": ["Zr285", "Zr203", "Zr160"]}], "bader_electrons_gained_by_the_electrode": 0.87, "bader_charges": {"Ti117": 1.53, "Zr285": 2.17, "Zr160": 2.48, "Zr203": 1.8}, "their_changes_from_the_clean_stack": {"Ti117": -0.45, "Zr285": -0.32, "Zr160": -0.19, "Zr203": -0.12}, "spin_on_the_near_atoms_muB": 0.0, "shift_of_the_oxide's_bands_eV_by_distance_from_that_interface": {"5 Å": -0.06, "7 Å": -0.06, "10 Å": -0.06, "12 Å": -0.05, "15 Å": -0.04}}, "r²SCAN": {"oxide_edges_nearest_the_defect_in_the_clean_stack_eV": {"valence": -3.25}, "those_edges_as_the_layer_of_defects_shifts_them_eV": {"valence": -3.31, "conduction": 0.68}, "peaks_that_it_adds_in_that_gap": [{"eV": -0.48, "state": "filled", "states_on_the_near_atoms": 0.5, "mostly_on": ["Zr285", "Zr203", "Zr160"]}], "bader_electrons_gained_by_the_electrode": 0.82, "bader_charges": {"Ti117": 1.52, "Zr285": 2.13, "Zr160": 2.44, "Zr203": 1.8}, "their_changes_from_the_clean_stack": {"Ti117": -0.39, "Zr285": -0.31, "Zr160": -0.19, "Zr203": -0.14}, "spin_on_the_near_atoms_muB": 0.0, "shift_of_the_oxide's_bands_eV_by_distance_from_that_interface": {"5 Å": -0.07, "7 Å": -0.07, "10 Å": -0.06, "12 Å": -0.05, "15 Å": -0.04}}, "PBEsol": {"oxide_edges_nearest_the_defect_in_the_clean_stack_eV": {"valence": -2.83}, "those_edges_as_the_layer_of_defects_shifts_them_eV": {"valence": -2.89, "conduction": 0.59}, "peaks_that_it_adds_in_that_gap": [{"eV": -0.4, "state": "filled", "states_on_the_near_atoms": 0.5, "mostly_on": ["Zr285", "Zr203", "Zr160"]}], "bader_charges": {"Ti117": 1.47, "Zr285": 2.04, "Zr160": 2.33, "Zr203": 1.76}, "their_changes_from_the_clean_stack": {"Ti117": -0.34, "Zr285": -0.28, "Zr160": -0.19, "Zr203": -0.15}, "spin_on_the_near_atoms_muB": 0.0, "shift_of_the_oxide's_bands_eV_by_distance_from_that_interface": {"5 Å": -0.07, "7 Å": -0.06, "10 Å": -0.06, "12 Å": -0.04, "15 Å": -0.03}}}, "in_a_second_code": {"about": "r²SCAN single points in VASP at 600 eV, on the same structures and 2×2×1 mesh, with and without spin, and with its own molecules' energies and our DFT code's step to the denser mesh.", "formation_energy_eV": 5.63, "shift_of_the_barrier_eV": -0.09}, "run_times": ["search of the defect's forms with the learned potential PET-MAD, 5 runs (285 to 287 atoms): 109 to 317 s each on 16 vCPUs (AMD EPYC, Intel Xeon).", "relaxation with r²SCAN in our DFT code, 20 runs (285 to 287 atoms): 113 to 3,793 s each on 16 vCPUs (AMD EPYC, Intel Xeon).", "single point with r²SCAN in our DFT code, 6 runs (285 to 287 atoms): 1,053 to 2,444 s each on 16 vCPUs (AMD EPYC, Intel Xeon).", "relaxations with a learned potential, and not DFT, 5 runs (285 to 287 atoms): 9 to 15 s each on one shared H100.", "single point with r²SCAN in our DFT code, 6 runs (285 to 287 atoms): 660 to 1,244 s each on 32 vCPUs (AMD EPYC, Intel Xeon).", "single point with HSE06 in our DFT code, 5 runs (285 to 287 atoms): 179 to 397 s each on one H200.", "single point with LAK in our DFT code, 6 runs (285 to 287 atoms): 1,335 to 2,735 s each on 16 vCPUs (AMD EPYC, Intel Xeon).", "single point with PBEsol in our DFT code, 6 runs (285 to 287 atoms): 703 to 1,894 s each on 16 vCPUs (AMD EPYC, Intel Xeon).", "survey of an interstitial's places with the learned potential PET-MAD, 2 runs (287 atoms): 127 to 175 s each on 16 vCPUs (AMD EPYC, Intel Xeon).", "single point with HSE06 in our DFT code (287 atoms): 239 s on one H100."]}